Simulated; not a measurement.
{"formula": "MnV5(PO4)6", "space_group": "P1", "property": "magnetic ground state among collinear orders", "method": {"name": "r²SCAN+U (U = 1.7 eV on Mn and 1 eV on V)", "program": "dft", "known_error": "On oxides and halides with a U in our tests, it told rightly whether a magnet has a net moment or is an antiferromagnet in 158 of 184, missed measured ordered moments by 0.3 μB on average, and gave an order to 10 of 11 that really have none. Its competing phases and elements may have used any of our builds. Put on one zero, their energies agreed within 0.13 meV per atom in nine of ten, but about one magnetic run in fifty ended in another state."}, "notes": ["The moments are spins alone, and a site's is that within a sphere whose radius is about 0.4 of its atom's shortest bond.", "A label such as V5 counts that element's sites, in the structure's order.", "In our tests on oxides, the gap in r²SCAN with a U missed measured ones by 0.5 eV on average, and was about as often too wide as too narrow.", "With a U, an order of the d orbitals can distort a crystal far more than it really does."], "caution": "Some of these results are doubtful; see the notes after them.", "structure": {"cell": {"a": 8.341, "b": 8.349, "c": 8.448, "alpha": 61.4, "beta": 61.53, "gamma": 61.85}, "sites": [["Mn", "1a", 0, 0, 0], ["V", "1a", 0.208, 0.207, 0.2075], ["V", "1a", 0.3523, 0.3547, 0.3525], ["V", "1a", 0.4996, 0.4989, 0.4961], ["V", "1a", 0.7095, 0.7117, 0.7105], ["V", "1a", 0.8539, 0.8537, 0.8515], ["P", "1a", 0.103, 0.4026, 0.8012], ["P", "1a", 0.3086, 0.8978, 0.5976], ["P", "1a", 0.4033, 0.803, 0.1017], ["P", "1a", 0.5991, 0.3077, 0.8949], ["P", "1a", 0.8006, 0.1027, 0.4004], ["P", "1a", 0.8996, 0.6, 0.3063], ["O", "1a", 0.0347, 0.2568, 0.8194], ["O", "1a", 0.1015, 0.441, 0.287], ["O", "1a", 0.109, 0.8971, 0.7487], ["O", "1a", 0.1692, 0.3503, 0.9639], ["O", "1a", 0.2581, 0.823, 0.0333], ["O", "1a", 0.2638, 0.4307, 0.6013], ["O", "1a", 0.2891, 0.1008, 0.4416], ["O", "1a", 0.3496, 0.9657, 0.1708], ["O", "1a", 0.3678, 0.7433, 0.5137], ["O", "1a", 0.4283, 0.6021, 0.2623], ["O", "1a", 0.4419, 0.2872, 0.0953], ["O", "1a", 0.4614, 0.8603, 0.6697], ["O", "1a", 0.5174, 0.3661, 0.7398], ["O", "1a", 0.6001, 0.2626, 0.4282], ["O", "1a", 0.6064, 0.7957, 0.9477], ["O", "1a", 0.6692, 0.4628, 0.86], ["O", "1a", 0.7428, 0.5152, 0.3633], ["O", "1a", 0.7505, 0.108, 0.8978], ["O", "1a", 0.7926, 0.9458, 0.6007], ["O", "1a", 0.8214, 0.0371, 0.2542], ["O", "1a", 0.8614, 0.6664, 0.461], ["O", "1a", 0.9013, 0.7508, 0.1087], ["O", "1a", 0.9475, 0.6058, 0.7909], ["O", "1a", 0.9646, 0.1717, 0.35]], "relaxed_in": "r²SCAN+U (U = 1.7 eV on Mn and 1 eV on V)", "starting_structure": "a calculated one from the Alexandria database"}, "values": {"magnetic_order": "ferrimagnetic", "kind_of_order_is_decided_in_this_method": false, "net_moment_μB_per_formula_unit": 10.0, "magnetisation_T": 0.27, "site_moments_μB": {"Mn": 4.06, "V5": 1.6, "V4": -1.51, "V3": 0.86, "V2": 2.01, "V1": 1.21, "O2": -0.03}, "list_of_orders": [{"order": "parallel spins", "energy_meV_per_magnetic_atom": 0}, {"order": "spins opposed in all of the V4–V5 pairs at 2.92 Å, all of the Mn–V5 pairs at 2.98 Å, none of the Mn–V1 pairs at 4.20 Å, none of the V3–V4 pairs at 4.30 Å and none of the V2–V4 pairs at 4.93 Å", "energy_meV_per_magnetic_atom": 1.1}, {"order": "the ground state's order (spins opposed in all of the V4–V5 pairs at 2.92 Å, none of the Mn–V5 pairs at 2.98 Å, none of the Mn–V1 pairs at 4.20 Å, all of the V3–V4 pairs at 4.30 Å and all of the V2–V4 pairs at 4.93 Å)", "energy_meV_per_magnetic_atom": 1.9}, {"order": "Mn opposed to V (spins opposed in none of the V4–V5 pairs at 2.92 Å, all of the Mn–V5 pairs at 2.98 Å, all of the Mn–V1 pairs at 4.20 Å, none of the V3–V4 pairs at 4.30 Å and none of the V2–V4 pairs at 4.93 Å)", "energy_meV_per_magnetic_atom": 5.8}]}, "ground_state": {"method": "r²SCAN+U", "program": "dft", "energy_above_hull_meV_per_atom": 65}, "notes_on_the_results": {"notes": ["By their coarse meshes of k-points, the list's energies can be several meV off.", "The crystal's relaxation began in space group R3 with 36 atoms in the primitive cell, and didn't keep that symmetry.", "The magnetic order is undecided, since the lowest states are too close to rank with confidence. One of them has a net moment of 14.0 μB per formula unit, and the values are for another. Spins are opposed in all of the V4–V5 pairs at 2.89 Å and in none of the V2–V3 pairs at 2.94 Å.", "This is the lowest state found from 68 collinear starts. The list's distances and energies, per Mn or V atom, are from rougher runs with fewer k-points, on the structure relaxed from parallel spins. With the two compared states relaxed and with the full k-points, this state lies 0.7 meV per Mn or V atom below parallel spins. The list leaves out further states, from +2.0 up.", "The electrons with a U may settle in several states, and this is the lowest that a search found in this cell. The orbitals with a U have less symmetry than the starting structure, and the atoms were free to follow. A run that starts from free atoms' orbitals, with high parallel spins, ends instead in a metal. That lies 14 meV per atom above the lowest state that a search of the orbitals finds, with both on a starting guess that a learned potential had relaxed and DFT hadn't."]}}